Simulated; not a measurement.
{"formula": "CsPrMo2O8", "space_group": "Pccm", "property": "large polarons", "method": {"name": "r²SCAN, by Fröhlich's model and Feynman's solution of it, from the band masses, the Born charges and the vibrations at Γ", "program": "our DFT code", "known_error": "In our tests on six simple semiconductors and halides, the electrons' coupling lay within 20% of the value that follows from measurements in five (listed by Devreese, arXiv:cond-mat/0004497) and was half of it in CuCl (whose measured phonon we took from memory), and holes, edges of d or f bands and compounds of Pb, Bi or Po weren't tested; none of those tests used our PAW files with 4f in the core."}, "notes": ["With 4f held in the core, the band edges are those of the other electrons, and the real crystal may have a 4f level between them.", "Masses are in electron masses, at the polar phonons' energy from each band edge, and α is the Fröhlich coupling. The model leaves out short-range forces, which can trap a carrier whatever its α.", "Here k is in the reciprocal vectors of the cell that is given.", "The remaining notes are on the crystal's structure and ground state.", "Pr is calculated as trivalent, with its 4f electrons held in the core, so their moment and levels are left out. Its PAW file is pslibrary's, regenerated with an added f projector that was set by agreement with VASP.", "Pr's filled 4f level can really lie above the anions' bands, and narrow the gap greatly.", "The gap in r²SCAN is usually too narrow, unless a real 4f level lies inside it."], "caution": "Some of these results are doubtful; see the notes after them.", "structure": {"cell": {"a": 5.139, "b": 9.659, "c": 8.322}, "sites": [["Cs", "2e", 0, 0, 0.25], ["Pr", "2g", 0, 0.5, 0.25], ["Mo", "4q", 0.4814, 0.2991, 0], ["O", "4q", 0.2581, 0.5711, 0], ["O", "4q", 0.376, 0.862, 0], ["O", "8r", 0.27, 0.3075, 0.1687]], "relaxed_in": "r²SCAN", "starting_structure": "a measured one from the Crystallography Open Database"}, "values": {"electron_frohlich_coupling": 7.3, "electron_polaron_binding_meV": null, "electron_polaron_mass_m_e": null, "hole_frohlich_coupling": null, "hole_polaron_binding_meV": null, "hole_polaron_mass_m_e": null, "mean_longitudinal_polar_phonon_meV": 37}, "ground_state": {"method": "r²SCAN", "program": "our DFT code", "energy_above_hull_meV_per_atom": 0, "magnetic_order_without_4f_moments": "none"}, "notes_on_the_results": {"notes": ["ε∞ is 3.37 and ε₀ is 9.54, and 1/ε∞ − 1/ε₀, as a mean over directions, is 0.191. The longitudinal polar modes that screen most lie between 9 and 113 meV. One mean stands for them only roughly.", "Electrons, at the zone-boundary point k = (0, 0.5, 0): the conductivity mass is 2.4, and α uses ⟨√m⟩² = 3.1. Summed over the polar modes, α is 7.30, and with a mean phonon of 36 meV the length √(ħ/2mω) is 5.9 Å. The polaron is bound by 307 meV, and its mass is 110. With the band's anisotropy, the coupling is taken to add to the polaron's mass as α = 8.53 would in a round band. By direction and band, the masses run from about 1.6 to 19 or more, so one mass stands for them only roughly. The polaron's binding and mass count as no value, since so strongly coupled a carrier may well trap itself and hop, which a large polaron's model doesn't describe.", "Holes, at the zone-boundary point k = (0, 0.5, 0): the conductivity mass is 3.0, and α uses ⟨√m⟩² = 6.1. Summed over the polar modes, α is 10.29, and with a mean phonon of 36 meV the length √(ħ/2mω) is 4.2 Å. The polaron is bound by 503 meV, and its mass is 7100. With the band's anisotropy, the coupling is taken to add to the polaron's mass as α = 19.16 would in a round band. By direction and band, the masses run from about 0.91 to 45 or more, so one mass stands for them only roughly. The polaron's binding and mass are unsure, since so strongly coupled a carrier may well trap itself and hop, which a large polaron's model doesn't describe. None of these numbers for the holes counts as a value, since in r²SCAN another valley at a point near k = (0.5, 0.01, 0), or a flat stretch of the band, lies within 0.05 eV of their edge, and the model leaves that out."]}, "run_times": {"this_property": ["Our DFT code, r²SCAN DFPT Γ-point phonons, permittivity and Born charges with their ground state (24 atoms, 24 k-points): 8.7 min on 16 vCPUs (Intel Xeon).", "Our DFT code, r²SCAN single point with band energies (24 atoms, 24 k-points, bands at 56 k-points): 18 s on 16 vCPUs (Intel Xeon).", "Our DFT code, r²SCAN single point with band energies, 2 runs (24 atoms, 24 k-points, bands at 4 k-points): 18 to 22 s each on 4 vCPUs (Intel Xeon).", "Together these used 2.4 vCPU-hours."]}}